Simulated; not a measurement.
{"formula": "SrMgPt", "space_group": "Pnma", "property": "orbital make-up of the electronic states", "method": {"name": "r²SCAN, with Löwdin's projections of the states", "program": "our DFT code", "known_error": "In our tests on 61 crystals, our DFT code and VASP agreed within 0.05 eV on a centre and 1 point on a share nine times in ten, but another choice of orbitals often changes a share by 10 to 60% of itself, and typically moves a centre by 0.1 eV, or by 0.3 for an early metal's d and 0.7 for a metal's p."}, "notes": ["Our DFT code projects the states on free atoms' orbitals, made orthogonal by Löwdin's method, and our own script averages over energy, so counts and shares are approximate.", "A shell's centre is the mean energy of the middle 80% of its filled states, over all its element's atoms, and its marks are the means around their 10% and 90% points. Its count includes its share of the bonds, so a formally empty shell has one too.", "Energies are from the Fermi level, and states are counted down to −12 eV. A shell may have gaps between its marks, so its centre is a mean and needn't be a level. Weight in a distant band can pull a mark far out, and the centre too.", "Densities of states are of both spins, and are converged to about 5%, except beside narrow peaks and in dips. Those at the Fermi level are averaged over about 0.1 eV, so beside a steep edge they take in its tail.", "The empty d shell of Sr is projected on for the shares, and not for the counts.", "The d shell of Sr is wide enough to take in part of the neighbours' states, so its weight at the Fermi level can be too high.", "These states are calculated without spin–orbit coupling, which would split Pt 5d."], "caution": "Some of these results are doubtful; see the notes after them.", "structure": {"cell": {"a": 7.572, "b": 4.431, "c": 8.594}, "sites": [["Sr", "4c", 0.0278, 0.25, 0.1778], ["Mg", "4c", 0.1364, 0.25, 0.5617], ["Pt", "4c", 0.2806, 0.25, 0.8829]], "relaxed_in": "r²SCAN", "starting_structure": "a calculated one from the Materials Project"}, "values": {"filled_shells": {"Pt 5d": {"electrons_per_atom": 9.6, "centre_eV": -2.99, "lower_mark_eV": -3.6, "upper_mark_eV": -2.6}}, "states_at_the_fermi_level_per_eV_per_atom": 0.31, "mean_states_per_eV_per_atom_in_ranges_from_the_fermi_level": {"−1.5 to 0 eV": 0.35, "−0.3 to 0 eV": 0.28, "0 to 0.3 eV": 0.35, "0 to 1.5 eV": 0.57}, "shares_at_the_fermi_level_percent": {"Sr 4d": 36, "Pt 5d": 10, "the rest": 53}, "states_at_the_fermi_level_per_eV_per_atom_of_its_element": {"Sr 4d": 0.34, "Pt 5d": 0.096}}, "ground_state": {"method": "r²SCAN", "program": "our DFT code", "energy_above_hull_meV_per_atom": 0, "magnetic_order": "none"}, "notes_on_the_results": {"notes": ["Within 1.5 eV of the Fermi level the density of states, per eV and atom and averaged over about 0.1 eV, is highest (0.93) at +1.45 eV. Within 1.5 eV of the Fermi level it is lowest (0.27) at −0.40 eV.", "The rest of the states lies in shells that aren't named, such as most elements' outer s, or in no orbital, as between the atoms. At the Fermi level it is so large that the named shells are a poor description. Most metals' empty p shells aren't projected on, so their neighbours' counts and shares take in part of that weight."]}, "run_times": {"this_property": ["Our DFT code, r²SCAN single point with density of states, 2 runs (12 atoms, 160 k-points, 1,080-point k-mesh for the density of states): 30 to 34 s each on 16 vCPUs (AMD EPYC).", "Of these, the runs added for the analysis of the shells (methods run: r²SCAN) used 9.1 vCPU-minutes.", "Of these, the runs added for the analysis of the Fermi level (methods run: r²SCAN) used 8.0 vCPU-minutes.", "A calculation may also rest on runs that weren't added for it."]}}